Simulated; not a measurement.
{"material": "amorphous Ti₀.₉Al₀.₁O₁.₆₇N₀.₁₉ on GaN", "family": "amorphous insulators on GaN and silicon carbide", "design": {"channel": "GaN", "host": "Ti", "guest": "Al", "share": 0.1, "nitrogen": 0.1}, "what": "one cell of amorphous Ti₀.₉Al₀.₁O₁.₆₇N₀.₁₉", "formula": "Al4Ti34N8O62", "method": "Quenched from the melt with the learned potential PET-MAD, which also gave the vibrations, and relaxed with its cell in r²SCAN (our DFT code). The gap with vibrations is from one snapshot, so its difference from the gap at rest is noisy. A gap is at Γ. It passes over one filled level for every 20 anions, and up to as many empty ones that are spread over fewer than ten atoms. The optical permittivity is from r²SCAN in VASP.", "check_against_measurements": {"summary": "Barriers for holes were compared with 18 photoemission values from three groups, mostly of simple oxides on GaN. A change of insulator within one group's values was 0.63 eV off, against 1.03 eV for predicting no change, but among the metal oxides alone it was hardly better than predicting no change. Barriers for electrons failed the same check (1.6 eV off, no better than no change), and oxynitrides, the interface's own dipole and the other properties are unchecked.", "properties": {"barrier for holes": {"bar": "missed, with an error in a change of 0.63 eV, where 0.5 was allowed and predicting no change gives 1.03", "least_change_taken_as_resolved": "0.65 eV"}}, "failed": {"barrier for electrons": "an error in a change of 1.63 eV, against a bar of 0.50 and 1.60 for predicting no change"}}, "known_limit": "Against 12 measured cases on GaN and SiC, ten of this method's conduction edges were within about 0.8 eV, as often high as low. MgO's was about 3 eV too low, and that of an oxide of Al and Ti 1.5 eV too high. So a change in the barrier for electrons between insulators was no better than predicting none.", "caveats": ["By our own rule, a cell is partly crystallised if its cations' strongest Bragg peak is over half a perfect crystal's. Glassy ones have 0.15 to 0.4 of it, and some lie between.", "The hybrid's gaps of these glasses can miss those of real films by about 2 eV either way. Silica's is 9.9 eV against a measured 8.9 (Afanas'ev and Stesmans, 2000), and MgO's barriers on GaN are 2.3 eV for holes and 0.1 for electrons, against a measured 1.2 and 2.8 (Supardan and colleagues, 2019)."], "quench_ps": 14.7, "partly_crystallised": false, "gap_ev": {"r2scan": 2.811, "hse06": 3.888, "dielectric_dependent_pbe0": 4.225, "dielectric_dependent_pbe0_with_vibrations": 4.054}, "cations": {"Al": {"anions_around": 4.0, "median_bond_angstrom": 1.785}, "Ti": {"anions_around": 5.324, "median_bond_angstrom": 1.931}}, "largest_force_left_ev_angstrom": 0.046, "structure_from_learned_potential": {"lattice_angstrom": [[11.193, 0.0, 0.0], [0.0, 11.193, 0.0], [0.0, 0.0, 11.193]], "sites_fractional": [["Ti", 0.8606, 0.2611, 0.6713], ["O", 0.6789, 0.5321, 0.2053], ["N", 0.0881, 0.2358, 0.7482], ["Ti", 0.8792, 0.3277, 0.1296], ["Ti", 0.4289, 0.3134, 0.1135], ["Ti", 0.058, 0.3936, 0.8091], ["O", 0.34, 0.8834, 0.9047], ["Ti", 0.3089, 0.4333, 0.3265], ["Ti", 0.8135, 0.4352, 0.885], ["O", 0.3013, 0.28, 0.2254], ["Ti", 0.4306, 0.5483, 0.6026], ["N", 0.5076, 0.9194, 0.3272], ["O", 0.8762, 0.7982, 0.7452], ["Ti", 0.0602, 0.5627, 0.2481], ["Ti", 0.3016, 0.7784, 0.767], ["Ti", 0.3279, 0.0403, 0.9894], ["Ti", 0.0459, 0.8267, 0.6915], ["O", 0.9908, 0.4288, 0.2006], ["Ti", 0.3729, 0.5092, 0.8837], ["O", 0.3859, 0.1846, 0.0128], ["O", 0.0108, 0.5728, 0.8444], ["O", 0.4412, 0.4359, 0.0077], ["O", 0.5716, 0.2711, 0.1569], ["Ti", 0.6624, 0.9735, 0.0487], ["O", 0.6786, 0.0634, 0.4057], ["O", 0.664, 0.4551, 0.4303], ["Al", 0.6089, 0.3324, 0.5166], ["O", 0.1332, 0.4285, 0.6274], ["O", 0.4897, 0.4041, 0.583], ["N", 0.4901, 0.0356, 0.5627], ["N", 0.7729, 0.9101, 0.9262], ["O", 0.143, 0.0886, 0.4876], ["O", 0.7125, 0.2377, 0.5939], ["O", 0.1316, 0.768, 0.8309], ["Ti", 0.0402, 0.0699, 0.1042], ["O", 0.1465, 0.0834, 0.9751], ["O", 0.3019, 0.2278, 0.6148], ["O", 0.2081, 0.4646, 0.8757], ["O", 0.7719, 0.5915, 0.8218], ["Ti", 0.4349, 0.7846, 0.0036], ["O", 0.4448, 0.8204, 0.6916], ["O", 0.6563, 0.8688, 0.5203], ["N", 0.9254, 0.6848, 0.2367], ["Ti", 0.2188, 0.1824, 0.3286], ["Ti", 0.6767, 0.0194, 0.576], ["O", 0.3421, 0.8347, 0.4613], ["O", 0.6785, 0.8181, 0.1633], ["O", 0.2835, 0.071, 0.7986], ["O", 0.5429, 0.2473, 0.4003], ["Al", 0.7773, 0.1331, 0.2932], ["O", 0.079, 0.5701, 0.4113], ["O", 0.8444, 0.0127, 0.5975], ["Al", 0.6759, 0.6103, 0.4703], ["O", 0.3348, 0.0656, 0.3601], ["O", 0.9038, 0.0589, 0.353], ["Ti", 0.7536, 0.6729, 0.2041], ["N", 0.9045, 0.42, 0.7134], ["O", 0.9907, 0.917, 0.109], ["O", 0.9168, 0.1687, 0.0872], ["O", 0.3104, 0.5263, 0.4726], ["N", 0.3261, 0.6663, 0.9179], ["O", 0.825, 0.6922, 0.0313], ["Ti", 0.4964, 0.088, 0.4032], ["O", 0.7147, 0.0254, 0.1974], ["O", 0.3844, 0.7709, 0.1591], ["O", 0.6618, 0.1236, 0.9778], ["O", 0.5021, 0.9497, 0.0298], ["O", 0.457, 0.4364, 0.263], ["Ti", 0.9657, 0.7569, 0.0993], ["Ti", 0.1612, 0.5684, 0.5509], ["Ti", 0.6637, 0.894, 0.3214], ["Ti", 0.636, 0.3862, 0.2659], ["O", 0.0327, 0.893, 0.5235], ["O", 0.8425, 0.1466, 0.7947], ["Ti", 0.3957, 0.1239, 0.6901], ["Ti", 0.1931, 0.9229, 0.4777], ["O", 0.0382, 0.6686, 0.628], ["Ti", 0.9675, 0.0541, 0.4936], ["O", 0.0944, 0.6544, 0.0752], ["Ti", 0.7396, 0.7427, 0.9011], ["O", 0.9663, 0.2201, 0.5459], ["O", 0.7108, 0.3312, 0.8189], ["O", 0.5332, 0.6595, 0.5282], ["Ti", 0.663, 0.1728, 0.8295], ["O", 0.1952, 0.317, 0.4187], ["O", 0.5067, 0.1945, 0.7772], ["Ti", 0.4851, 0.8379, 0.5383], ["O", 0.0184, 0.9822, 0.7741], ["N", 0.7807, 0.2909, 0.2612], ["O", 0.2089, 0.8719, 0.6516], ["O", 0.7043, 0.7193, 0.3585], ["O", 0.5853, 0.7326, 0.9436], ["O", 0.2803, 0.6371, 0.6644], ["O", 0.7729, 0.4131, 0.039], ["Ti", 0.8896, 0.5978, 0.6939], ["O", 0.2902, 0.9892, 0.1383], ["O", 0.6697, 0.0162, 0.742], ["O", 0.4712, 0.5361, 0.7624], ["Ti", 0.8405, 0.9698, 0.7847], ["Ti", 0.3386, 0.8907, 0.2619], ["Al", 0.1254, 0.0935, 0.8184], ["O", 0.792, 0.6105, 0.5739], ["O", 0.9639, 0.3601, 0.9371], ["O", 0.0995, 0.134, 0.239], ["Ti", 0.1445, 0.6249, 0.9198], ["O", 0.2235, 0.5245, 0.2308], ["O", 0.1808, 0.8775, 0.3242], ["Ti", 0.1434, 0.264, 0.5879]]}, "structure_after_r2scan": {"lattice_angstrom": [[11.301, -0.012, 0.002], [-0.012, 10.946, 0.061], [0.002, 0.061, 11.31]], "sites_fractional": [["Ti", 0.8567, 0.2652, 0.6669], ["O", 0.6823, 0.5269, 0.2062], ["N", 0.0926, 0.2369, 0.7454], ["Ti", 0.8735, 0.3305, 0.1341], ["Ti", 0.4301, 0.313, 0.1157], ["Ti", 0.0573, 0.3953, 0.8039], ["O", 0.3411, 0.8846, 0.9108], ["Ti", 0.3108, 0.4388, 0.3275], ["Ti", 0.8175, 0.435, 0.8819], ["O", 0.3101, 0.2761, 0.232], ["Ti", 0.4277, 0.5452, 0.6046], ["N", 0.5056, 0.9286, 0.3141], ["O", 0.8872, 0.8036, 0.7301], ["Ti", 0.0614, 0.5632, 0.2499], ["Ti", 0.3033, 0.7796, 0.7725], ["Ti", 0.3227, 0.0403, 0.9922], ["Ti", 0.0543, 0.8348, 0.6839], ["O", 0.9899, 0.4291, 0.2008], ["Ti", 0.3689, 0.5058, 0.8844], ["O", 0.388, 0.185, 0.0135], ["O", 0.0089, 0.579, 0.8435], ["O", 0.4375, 0.4408, 0.0118], ["O", 0.5716, 0.2708, 0.1586], ["Ti", 0.6625, 0.9732, 0.0454], ["O", 0.6761, 0.0618, 0.4014], ["O", 0.6606, 0.4557, 0.4351], ["Al", 0.6027, 0.3303, 0.5184], ["O", 0.136, 0.4296, 0.6249], ["O", 0.4806, 0.3963, 0.5819], ["N", 0.4933, 0.0349, 0.5609], ["N", 0.7678, 0.8976, 0.9209], ["O", 0.1376, 0.0991, 0.4842], ["O", 0.7068, 0.2341, 0.5933], ["O", 0.1376, 0.7718, 0.8259], ["Ti", 0.0391, 0.074, 0.1058], ["O", 0.1456, 0.0853, 0.978], ["O", 0.3002, 0.2178, 0.6132], ["O", 0.2044, 0.4649, 0.8762], ["O", 0.7735, 0.5971, 0.82], ["Ti", 0.4329, 0.7795, 0.0115], ["O", 0.4472, 0.8271, 0.7018], ["O", 0.6529, 0.866, 0.5199], ["N", 0.9277, 0.6879, 0.2383], ["Ti", 0.2177, 0.1835, 0.3314], ["Ti", 0.6784, 0.0198, 0.5725], ["O", 0.3509, 0.834, 0.463], ["O", 0.6815, 0.816, 0.1617], ["O", 0.2839, 0.073, 0.8055], ["O", 0.5416, 0.249, 0.3978], ["Al", 0.7764, 0.1307, 0.2916], ["O", 0.0802, 0.5685, 0.4106], ["O", 0.8442, 0.0113, 0.5924], ["Al", 0.6745, 0.6126, 0.4751], ["O", 0.3253, 0.0585, 0.378], ["O", 0.9033, 0.0598, 0.3507], ["Ti", 0.7567, 0.6705, 0.2087], ["N", 0.9064, 0.4257, 0.7088], ["O", 0.9885, 0.9189, 0.1069], ["O", 0.914, 0.1712, 0.0898], ["O", 0.3121, 0.5342, 0.471], ["N", 0.3241, 0.6662, 0.9173], ["O", 0.8232, 0.6806, 0.039], ["Ti", 0.4923, 0.0867, 0.4024], ["O", 0.715, 0.0264, 0.193], ["O", 0.3821, 0.7614, 0.1645], ["O", 0.6631, 0.1231, 0.9682], ["O", 0.5055, 0.9438, 0.033], ["O", 0.4579, 0.4421, 0.2638], ["Ti", 0.963, 0.7549, 0.097], ["Ti", 0.1634, 0.5722, 0.5487], ["Ti", 0.6592, 0.8951, 0.3158], ["Ti", 0.6306, 0.3845, 0.2722], ["O", 0.0403, 0.8992, 0.523], ["O", 0.8428, 0.1452, 0.786], ["Ti", 0.3945, 0.1171, 0.6914], ["Ti", 0.2055, 0.9306, 0.4755], ["O", 0.0433, 0.6702, 0.6267], ["Ti", 0.9669, 0.0562, 0.4906], ["O", 0.0929, 0.6558, 0.0726], ["Ti", 0.7274, 0.7297, 0.9158], ["O", 0.9641, 0.2244, 0.5468], ["O", 0.7154, 0.3322, 0.8115], ["O", 0.5349, 0.6574, 0.5376], ["Ti", 0.6624, 0.1715, 0.8198], ["O", 0.1991, 0.3224, 0.4183], ["O", 0.5067, 0.1933, 0.7714], ["Ti", 0.486, 0.8379, 0.55], ["O", 0.0202, 0.9837, 0.7754], ["N", 0.7779, 0.293, 0.2637], ["O", 0.2169, 0.8825, 0.6479], ["O", 0.6998, 0.7182, 0.358], ["O", 0.5754, 0.7129, 0.9596], ["O", 0.2829, 0.639, 0.6653], ["O", 0.775, 0.4136, 0.0337], ["Ti", 0.8914, 0.6082, 0.6909], ["O", 0.2925, 0.9894, 0.1439], ["O", 0.6728, 0.0115, 0.7374], ["O", 0.4664, 0.5288, 0.7632], ["Ti", 0.8421, 0.9633, 0.7801], ["Ti", 0.3393, 0.8845, 0.2633], ["Al", 0.1273, 0.094, 0.8216], ["O", 0.7928, 0.6166, 0.5732], ["O", 0.9643, 0.3583, 0.9289], ["O", 0.101, 0.1372, 0.2383], ["Ti", 0.1425, 0.6266, 0.918], ["O", 0.2236, 0.5249, 0.2287], ["O", 0.1846, 0.8686, 0.331], ["Ti", 0.1426, 0.2612, 0.586]]}, "run_times": ["r²SCAN and HSE06 on the channel's crystal in our DFT code (4 atoms): 11 s on 16 vCPUs (Intel Xeon).", "melt, quench and vibrations of the glass with PET-MAD, 6 runs (108 atoms): 2,006 to 2,192 s each on 4 vCPUs (AMD EPYC).", "r²SCAN relaxation of the glass in our DFT code, 6 runs (108 atoms): 226 to 893 s each on 16 vCPUs (AMD EPYC, Intel Xeon).", "levels of the glass in our DFT code, once with HSE06 and twice with dielectric-dependent PBE0, 6 runs (108 atoms): 317 to 508 s each on 16 vCPUs (AMD EPYC).", "melt and quench of the insulator on the channel with PET-MAD, 10 runs (291 atoms): 757 to 1,896 s each on 16 vCPUs (AMD EPYC, Intel Xeon).", "r²SCAN relaxation of the stack in our DFT code, 10 runs (381 atoms): 476 to 1,617 s each on 16 vCPUs (Intel Xeon)."]}